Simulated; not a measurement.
{"fragment": "Mo(PhEt)2", "formula": "MoC16H20", "covered_by": "H*, 13 in the cell, or 7.8 a nm²", "abbreviations": {"PhEt": "ethylbenzene, C8H10"}, "face": "Mo(321)", "about": "Part of a network of reactions for the thermal atomic layer deposition of Mo on itself. The slab was cut from the crystal at rev-vdW-DF2's lattice (a = 3.149 Å), and is 8.2 Å thick, with its lowest 45% of atoms held. It has narrow (110) terraces, between close-packed steps. In rev-vdW-DF2's tests of this slab with Cl, CO and an adatom, a finer k-mesh than the energies' moved an energy of adsorption by up to 0.02 eV (0.9%), a wider cell (where the site was the same) by 0.010 eV (0.5%), and more held layers by 0.007 eV (0.4%), where the percentages are of those energies' mean size.", "method": "Plane-wave PAW DFT in our DFT code. rev-vdW-DF2 made the structures and vibrations, from starts that learned potentials proposed, and r²SCAN+rVV10, optB88-vdW and RPBE are single points on those structures. optB88-vdW is close kin to rev-vdW-DF2, so their agreement shows little. RPBE has no dispersion, so it binds large fragments too weakly, to the slab and to each other. A star marks what is adsorbed. Energies are electronic, with no zero-point energy unless they say so. PET-MAD ran with D3 dispersion. The slab is Mo99, with its lowest 45 atoms held, in a cell of 1.67 nm² by 27.5 Å, with a dipole correction. Its k-mesh is 2×2 shifted for structures and 2×2 shifted for energies, which are extrapolated from a Gaussian smearing of 0.2 eV. Each energy had a search for lower electronic states. rev-vdW-DF2's also tested for a magnet, and the other methods have spin only where it found one. In a bond or a structure the slab's atoms are marked (s) and the layer's (l), and z is from the slab's highest atom under the layer alone. Atoms count as bonded within 1.22 times the sum of their covalent radii plus 0.1 Å, and hollows of different stacking aren't told apart. Wavenumbers are with the slab held still, so by the reduced mass the stretch of a bond to one of its atoms is too low, by up to about half where that atom is much the lighter. The layer is held still too, so the stretch of a heavy atom's bond to one of its light atoms can be several times too low. The layer's copies are spectators, and whatever the equation names is added to them. Every structure has that same count, which stay whole on the slab but are arranged anew, and its energy is taken against the layer alone, as its own search arranged it, which needn't be the lowest way. What is added can squeeze the spectators into the rest of a small cell, which can cost more than on a wide face at this coverage. Only a metal atom that is added, bare or in a complex, may bond to spectators, and not if one of its ligands is their like. Any other bond to one counts as another species, and so as another step. Whether such a layer would form, or last at a process's temperature, isn't tested here.", "the_layer_alone_in_rev-vdW-DF2": {"copies_by_their_bonds": {"H to 2 Mo": 9, "H to 3 Mo": 4}}, "known_errors": ["Against 9 binding energies of H, O and small molecules on Ru, Rh and Ir, derived from measurements, the mean absolute error was 0.33 eV (29% of the mean size) in rev-vdW-DF2, 0.49 (43%) in r²SCAN+rVV10, 0.33 (29%) in optB88-vdW and 0.29 (25%) in RPBE. In rev-vdW-DF2, all of them were too strong. RPBE's error is mostly that of NH₃ and two alkanes, which it binds too weakly or not at all. In rev-vdW-DF2, 7 differences between them of over 0.2 eV (0.61 on average) were 25% off, and 100% had the right sign. So rev-vdW-DF2 missed our pass mark (0.2 eV and 25%, with differences under 50% off and 85% right in sign). Trends between faces are barely tested. No measured case had a halogen, a precursor or a large ligand, or was on Mo or a compound.", "In all 26 whole reactions that were checked against tabulated enthalpies (of metal halides, carbonyls and RuO₄), all four methods put the way from the gaseous precursor to the film too far uphill, by a mean 1.6 to 1.9 eV a molecule (47% to 57% of the mean size). Their spread doesn't show this error, and how it's shared among the steps is unknown.", "That check is of clean faces. Among spectators only two values were checked, water's binding among O on Ru and CO's barrier to burning among O on Rh (with 0.44 of a layer, against the measured 0.5), and the mean absolute error was 0.18 eV (20% of the mean size) in rev-vdW-DF2, 0.33 (37%) in r²SCAN+rVV10, 0.18 (21%) in optB88-vdW and 0.27 (30%) in RPBE. These are too few for a pass.", "A lower arrangement may exist. A fragment that is no step's reactant has seldom had such a start.", "Of 161 random states and tops on covered faces, a search twice as long from another seed found one lower by over 0.1 eV for 29 (18%), by 1.12 eV at most, and only a higher one for 25. It found one for 1 of the 2 that had none.", "In 14 random cases with no spin in the narrower cells, VASP's r²SCAN+rVV10 gave the saddles' heights over their two ends within 0.008 eV of this program's on average (1.0% of their mean size), and 0.04 eV at worst."], "search": "The learned potential PET-MAD relaxed 56 starts, and then 32 changes to the lowest. The starts brought the free molecule down onto the layer or into a hole in it, or took its poses from the clean face, so a lower form may lie behind a barrier. Another learned potential relaxed the lowest again. DFT relaxed 4 of the proposed structures.", "reaction": "Mo(PhEt)2(g) → Mo(PhEt)2*", "its_energy_eV": {"covered": {"rev-vdW-DF2": -4.99, "r²SCAN+rVV10": -5.5, "optB88-vdW": -4.64, "RPBE": -1.7, "range": "3.80 eV, 90% of their mean size (0.86 eV without RPBE)", "signs": "agree"}, "clean": {"rev-vdW-DF2": -5.75, "r²SCAN+rVV10": -6.38, "optB88-vdW": -5.53, "RPBE": -2.89}}, "rise_from_the_clean_face_eV": {"rev-vdW-DF2": 0.76, "r²SCAN+rVV10": 0.88, "optB88-vdW": 0.89, "RPBE": 1.19, "range": "0.43 eV, 46% of their mean size (0.13 eV without RPBE)", "signs": "agree"}, "in_rev-vdW-DF2": {"bonded": "Mo to 6 Mo; C to 1 Mo (×3); C to 2 Mo (×5)", "bonded_on_the_clean_face": "Mo to 6 Mo; C to 1 Mo (×4); C to 2 Mo (×5); H to 1 Mo", "bonds_to_the_slab_Å": {"Mo1–Mo(s)": [2.59, 2.65, 2.73, 2.85, 3.12, 3.19], "C9–Mo(s)": [2.23], "C10–Mo(s)": [2.42, 2.45], "C12–Mo(s)": [2.39, 2.52], "C14–Mo(s)": [2.4, 2.53], "C16–Mo(s)": [2.2], "C18–Mo(s)": [2.37, 2.58], "C30–Mo(s)": [2.27, 2.43], "C32–Mo(s)": [2.23]}, "own_bonds_Å": {"C2–C6": 1.54, "C6–C9": 1.51, "C9–C10": 1.44, "C10–C12": 1.48, "C12–C14": 1.48, "Mo1–C16": 2.65, "C14–C16": 1.47, "C9–C18": 1.44, "C16–C18": 1.49, "C20–C24": 1.54, "Mo1–C27": 2.32, "C24–C27": 1.51, "Mo1–C28": 2.56, "C27–C28": 1.41, "C28–C30": 1.47, "C30–C32": 1.46, "C32–C34": 1.43, "Mo1–C36": 2.35, "C27–C36": 1.44, "C34–C36": 1.42}, "bader_charge_e": -1.45, "bader_charges_e": {"Mo1": 0.38, "C2": 0.03, "C6": 0.06, "C9": -0.14, "C10": -0.26, "C12": -0.24, "C14": -0.22, "C16": -0.26, "C18": -0.25, "C20": 0.03, "C24": 0.06, "C27": -0.12, "C28": -0.11, "C30": -0.29, "C32": -0.17, "C34": -0.1, "C36": -0.17}, "work_function_eV": {"the_layer_alone": 5.14, "with_it": 3.81}, "wavenumbers_cm-1": "42 66 72 73 87 96 111 114 131 138 148 163 177 181 200 214 216 224 263 280 317 345 354 366 373 414 457 472 477 521 537 548 570 614 630 689 702 730 752 767 771 779 786 804 819 851 859 865 884 885 927 932 944 946 949 974 1001 1023 1029 1034 1042 1047 1066 1090 1124 1128 1167 1200 1225 1229 1237 1257 1283 1285 1293 1299 1320 1353 1354 1357 1375 1379 1395 1426 1426 1430 1442 1443 1451 1452 1464 2736 2775 2859 2915 2920 2939 2940 2954 2954 2984 3007 3011 3013 3014 3036 3050 3051 3052 3074 3089", "to_the_nearest_spectators_Å": ["H31–H(l) 1.98", "H15–H(l) 2.11", "H19–H(l) 2.40"], "structure_Å": "Mo1 0.00 0.00 0.77; C2 -4.34 3.47 4.45; H3 -3.32 3.14 4.70; H4 -5.04 2.70 4.81; H5 -4.55 4.40 4.99; C6 -4.49 3.67 2.93; H7 -5.50 4.03 2.69; H8 -3.79 4.46 2.59; C9 -4.21 2.40 2.17; C10 -5.26 1.44 1.93; H11 -6.21 1.65 2.44; C12 -4.95 0.04 1.56; H13 -5.53 -0.74 2.07; C14 -3.54 -0.31 1.31; H15 -3.28 -1.35 1.54; C16 -2.46 0.66 1.51; H17 -1.65 0.29 2.19; C18 -2.87 2.07 1.74; H19 -2.08 2.75 2.12; C20 1.19 2.30 4.69; H21 1.11 1.49 5.43; H22 0.79 3.22 5.15; H23 2.26 2.47 4.48; C24 0.43 1.97 3.40; H25 0.52 2.81 2.69; H26 -0.65 1.85 3.63; C27 0.95 0.70 2.77; C28 2.13 0.72 2.00; H29 2.56 1.69 1.72; C30 3.01 -0.46 1.87; H31 4.09 -0.28 2.12; C32 2.47 -1.74 2.31; H33 3.12 -2.57 2.57; C34 1.08 -1.76 2.67; H35 0.63 -2.73 2.90; C36 0.37 -0.58 3.02; H37 -0.53 -0.68 3.63; Mo(s) -0.37 -0.89 -1.63; Mo(s) 2.00 0.51 -1.57; Mo(s) -2.35 0.70 -0.68; Mo(s) 0.00 2.16 -0.78; Mo(s) 2.12 -1.60 0.12; Mo(s) -0.29 -3.07 -0.04; Mo(s) -4.36 2.51 -0.05; Mo(s) -6.68 1.00 -0.02; Mo(s) -4.74 -0.51 -0.76; Mo(s) -1.92 3.72 0.00; Mo(s) 4.53 -0.30 -0.01; H(l) 5.76 0.36 1.28; H(l) -2.12 -2.65 0.35; H(l) -0.95 4.72 1.31"}, "doubts": ["Some of these results are doubtful; see the notes after them."], "notes_on_the_results": {"doubts": ["Mo(PhEt)2* has a ring that lies on the surface, and holds its Mo by only one carbon, so it's well on the way to splitting.", "Mo(PhEt)2* on the clean face has a ring that lies on the slab, and holds its Mo by only one carbon, so it's well on the way to splitting."]}, "run_times": ["a search for a fragment's layers with the learned potential PET-MAD (139 atoms): 1,909 s on 16 vCPUs (AMD EPYC).", "anneals by molecular dynamics, and relaxations with a learned potential, and not DFT (112 atoms): 108 s on one shared H100.", "relaxations with a learned potential, and not DFT, 2 runs (112 to 149 atoms): 1 to 3 s each on one shared H100.", "rev-vdW-DF2 relaxation of a slab in our DFT code, 8 runs (112 to 149 atoms): 96 to 4,646 s each on 16 vCPUs (AMD EPYC, Intel Xeon).", "rev-vdW-DF2 single point on a slab in our DFT code, with a search for lower electronic states, 7 runs (112 to 149 atoms): 76 to 1,245 s each on 16 vCPUs (AMD EPYC, Intel Xeon).", "a search for a fragment's poses with the learned potential PET-MAD (136 atoms): 2,212 s on 16 vCPUs (Intel Xeon).", "a search for a fragment's poses among spectators with the learned potential PET-MAD (149 atoms): 2,488 s on 16 vCPUs (Intel Xeon).", "r²SCAN+rVV10 single point on a slab in our DFT code, with a search for lower electronic states, 4 runs (112 to 149 atoms): 326 to 555 s each on 16 vCPUs (AMD EPYC, Intel Xeon).", "optB88-vdW single point on a slab in our DFT code, with a search for lower electronic states, 4 runs (112 to 149 atoms): 76 to 102 s each on 16 vCPUs (AMD EPYC, Intel Xeon).", "RPBE single point on a slab in our DFT code, with a search for lower electronic states, 4 runs (112 to 149 atoms): 54 to 151 s each on 16 vCPUs (AMD EPYC, Intel Xeon).", "rev-vdW-DF2 force constants of an adsorbate by finite differences in our DFT code, 7 runs (149 atoms): 1,205 to 2,377 s each on 16 vCPUs (AMD EPYC).", "rev-vdW-DF2 relaxation with a molecule's height held in our DFT code, with the learned potential PET-MAD choosing the steps, 2 runs (149 atoms): 897 to 1,291 s each on 16 vCPUs (AMD EPYC, Intel Xeon)."]}